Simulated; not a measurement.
{"formula": "La3As2O", "space_group": "Pnma", "property": "plasma frequency and Fermi velocity", "method": {"name": "r²SCAN+rVV10", "program": "The DFT code and BoltzTraP2 26.3.1", "known_error": "In our tests on 28 metals, its plasma frequencies missed the measured ones by 13% in the median and were mostly too high, most of all in the magnets Fe and FeSn, at 1.7 and 2.6 times the measured."}, "notes": ["BoltzTraP2 interpolated the bands from 459 irreducible k-points. The sums over the Fermi surface are at 300 K, without spin–orbit coupling. The plasma frequency is Drude's, unscreened. All electrons are taken to have one mean free path λ, which isn't calculated. Correlations that make electrons heavier are left out."], "structure": {"cell": {"a": 8.609, "b": 4.262, "c": 16.892}, "sites": [["La", "4c", 0.0021, 0.25, 0.1043], ["La", "4c", 0.1365, 0.25, 0.573], ["La", "4c", 0.3303, 0.25, 0.7739], ["As", "4c", 0.2446, 0.25, 0.9613], ["As", "4c", 0.407, 0.25, 0.2153], ["O", "4c", 0.3798, 0.25, 0.6372]], "relaxed_in": "r²SCAN+rVV10", "starting_structure": "a calculated one from the Alexandria database"}, "values": {"plasma_frequency_eV": 1.98, "rms_fermi_velocity_1e5_m_per_s": 2.65, "resistivity_times_mean_free_path_1e-16_ohm_m2": 35.6, "lowest_plasma_frequency_eV": 1.05, "highest_plasma_frequency_eV": 2.9, "resistivity_times_mean_free_path_along_best_axis_1e-16_ohm_m2": 17.6, "resistivity_times_mean_free_path_along_worst_axis_1e-16_ohm_m2": 93.3}, "ground_state": {"method": "r²SCAN+rVV10", "program": "dft", "energy_above_hull_meV_per_atom": 33, "magnetic_order": "none"}, "notes_on_the_results": {"notes": ["The plasma frequency is 2.90 eV along b, 1.50 along a and 1.05 along c, with a root mean square of 1.98. On their own k-mesh, these sums have 0.55 states per eV and atom at the Fermi level.", "The resistivity times λ is 17.6 × 10⁻¹⁶ Ω m² along b, 60.6 along a and 93.3 along c, with a harmonic mean of 35.6."]}, "run_times": {"this_property": ["r²SCAN+rVV10 single point with band energies, 7 runs (24 atoms, 80 k-points): from 28 s (bands at 78 k-points) to 2.5 min (bands at 459 k-points) on 16 vCPUs, summing to 10 min.", "BoltzTraP2, band interpolation and Boltzmann transport, 4 runs (24 atoms, 6 bands): from 2 s (32 irreducible k-points) to 2 s (459 irreducible k-points) on 4 vCPUs (AMD EPYC), summing to 8 s.", "Together these used 2.7 vCPU-hours."]}}